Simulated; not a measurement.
{"material": "amorphous SiO₂/largely crystalline HfO₂ with an oxide layer of 75% Dy and 25% Tl", "family": "dipole layers between amorphous silica and largely crystalline hafnia", "design": {"dopant": "Tl", "codopant": "Dy", "share": 75}, "added_cations_1e14_per_cm2": {"Dy": 5.44, "Tl": 1.81}, "method": "Learned potentials made this structure. NEP89 quenched the two films, and PET-MAD relaxed them, and then, with every mass set to 25 u, melted the middle of the stack at 5000 K, held it at 3200 K for 4.5 ps, cooled it to 1400 K in 9 ps and then to 100 K, and relaxed it. r²SCAN in our DFT code at 500 eV (PAW, Γ point, dipole correction) then relaxed it for up to 12 steps, towards 0.12 eV/Å. Atoms tagged 0 stayed where the potentials put them, and those tagged 2 moved as one body. The undoped stacks' and crystalline oxides' values were calculated beforehand in our DFT code, with the same PAW files. A threshold shift is the vacuum step of a blank, which is the same stack with a layer of HfO₂, less this stack's. The learned potential is poor for open 4f shells, so it melted Y in place of Dy, and only the DFT relaxation tells the two apart. There Dy is trivalent, with its 4f electrons held in the core, so their levels are left out of the gap.", "check_against_measurements": "This method missed its check: for six elements, differences between mean shifts were 0.32 V off, where 0.25 was allowed and predicting no change gives 0.44. That supports a large change's direction, and not its size. The other quantities are unchecked. Measured with Dy alone, in other stacks: about −0.25 V from a 1 nm cap, of which an unknown share reached the interface (Van Elshocht et al., Journal of Vacuum Science and Technology B 27, 209, 2009). No measured shift was compared for Tl.", "limits": "There is no silicon channel, gate metal or fixed charge, and the layer was put at the interface by hand. The potentials have no explicit long-range electrostatics. PET-MAD's energies favour large dipoles more than r²SCAN's do, so it probably exaggerates differences between layers. The slab's free faces can set its gap. The melt's height is fixed by an assumed volume for each oxide, which the added thickness mostly repeats.", "note": "This is one small glass. Its step scatters from glass to glass by 0.6 to 1.2 V, depending on the layer, so only the mean of many is a prediction. A state's shares are as our DFT code divides it among the atoms, and another division would give other shares.", "caution": "Some of these results are doubtful; see the notes after them.", "zero_of_the_shifts": "The blank only adds HfO₂ to HfO₂, which should shift nothing, yet its vacuum step lies 0.26 ± 0.05 V from that of the stack with no layer, for an unknown cause. So the zero of these shifts is unsure by about that much, and those from the blank were mostly more negative than the measured ones.", "threshold_shift_of_all_cells_V": {"mean": -0.504, "standard_error": 0.078, "cells": 124, "mean_from_the_stack_with_no_layer": -0.222}, "r2SCAN": {"vacuum_step_hafnia_less_silica_eV": -1.028, "slab_gap_eV": 3.716, "highest_filled_state_shares": {"O": 0.62, "Si": 0.03, "Hf": 0.0, "Dy": 0.01, "Tl": 0.34}, "lowest_empty_state_shares": {"O": 0.44, "Si": 0.01, "Hf": 0.42, "Dy": 0.08, "Tl": 0.05}, "threshold_shift_V": -0.598, "largest_force_left_eV_per_angstrom": 0.115, "dopants": {"Dy": {"effective_coordination_number": 5.36, "oxygen_bond_angstrom": 2.268, "share_of_its_oxygens_on_Si": 0.7, "share_of_its_oxygens_on_Hf": 0.48}, "Tl": {"effective_coordination_number": 4.71, "oxygen_bond_angstrom": 2.76, "share_of_its_oxygens_on_Si": 1.0, "share_of_its_oxygens_on_Hf": 0.11}}, "Si_O_Si_bridges": 37, "oxygens_on_one_Si": 22, "O_O_bonds": 0}, "structure_from_the_learned_potentials": {"cell_angstrom": [10.5, 10.5, 29.0], "elements": "O Si O O O O O O O O O O O Si Si Si O O Si Si O O O O Si Si O Si Si O Si O Si O O O O Si O Si Si O O O Si O O O O O Si O O O O O O O Si O Si O Si O O Si Si Si Si O O O O Hf O O O Hf O O O Hf O O Hf O O Hf Hf O O Hf O O O O Hf O O O O Hf Hf O Hf O Hf Hf O Hf O O O Hf O O Hf O O Hf O O O Hf Hf O Hf O O O O Hf Hf O O Hf O O O O O Hf O O Dy O Tl Dy O O O Dy O O O O Dy Dy Tl O Dy O", "tags": "100110001110111100110010000011100110110001111101011010011110000111001100121121222111221122211111122121222221211212221121221121112212211221112221111111111111111111", "positions_angstrom": [[7.087, 8.934, 11.509], [8.002, 7.991, 5.978], [7.133, 3.147, 7.349], [7.835, 6.525, 9.41], [2.605, 5.378, 10.808], [8.863, 3.274, 5.441], [6.727, 7.056, 5.591], [1.797, 2.548, 8.428], [0.211, 5.985, 11.712], [9.902, 3.923, 15.063], [5.373, 4.59, 15.35], [3.029, 1.208, 6.514], [0.115, 1.23, 15.956], [5.785, 9.811, 11.922], [1.07, 4.745, 11.252], [9.641, 0.016, 16.304], [7.755, 9.486, 5.316], [6.931, 1.698, 5.092], [4.744, 3.047, 15.326], [5.066, 7.588, 13.868], [6.109, 5.636, 7.724], [7.339, 0.576, 7.452], [0.206, 1.418, 10.334], [2.779, 5.827, 8.33], [5.842, 5.8, 6.137], [6.678, 1.872, 8.219], [9.803, 2.257, 7.897], [6.895, 0.259, 5.894], [4.474, 8.886, 9.384], [9.736, 4.74, 17.75], [9.04, 4.538, 16.275], [10.271, 7.116, 8.109], [10.006, 3.238, 6.578], [4.238, 6.57, 12.967], [4.898, 3.05, 11.245], [5.298, 10.439, 5.896], [1.679, 3.815, 12.44], [6.303, 2.307, 11.352], [10.113, 4.796, 7.024], [2.876, 5.554, 6.73], [8.895, 7.682, 8.768], [6.949, 2.032, 9.817], [7.255, 3.105, 12.387], [4.729, 9.772, 10.694], [8.714, 9.02, 11.55], [9.83, 2.288, 12.873], [8.03, 8.326, 7.563], [5.041, 5.838, 10.007], [1.516, 6.285, 6.145], [5.159, 9.141, 13.291], [10.42, 1.093, 11.926], [4.183, 9.732, 8.062], [6.189, 0.839, 12.136], [0.881, 2.665, 5.929], [4.234, 6.1, 6.006], [9.259, 8.578, 10.058], [3.534, 3.044, 14.226], [3.298, 7.835, 9.818], [3.449, 6.219, 9.727], [3.01, 3.944, 6.536], [10.464, 6.344, 6.685], [6.355, 4.455, 5.322], [4.367, 0.51, 7.099], [0.333, 3.962, 10.006], [1.217, 0.688, 12.783], [6.234, 6.494, 9.068], [2.219, 2.569, 6.848], [7.271, 3.165, 5.736], [0.362, 2.535, 9.197], [5.776, 8.031, 8.958], [9.401, 7.14, 5.679], [5.075, 1.674, 8.002], [5.664, 9.59, 18.128], [9.167, 10.042, 23.48], [6.621, 7.064, 14.144], [0.399, 1.907, 20.303], [5.667, 8.579, 22.087], [9.234, 5.932, 19.755], [2.167, 0.802, 21.9], [2.168, 3.327, 22.088], [7.418, 0.836, 23.856], [7.385, 8.418, 18.504], [1.978, 7.104, 18.172], [10.29, 8.979, 16.204], [7.416, 7.46, 22.376], [3.916, 6.087, 23.848], [3.873, 4.681, 20.074], [6.139, 6.316, 16.055], [2.168, 10.044, 23.481], [3.918, 8.895, 23.908], [9.165, 0.796, 21.897], [5.655, 0.47, 19.788], [7.472, 9.882, 19.941], [8.329, 0.174, 15.256], [4.066, 1.938, 20.138], [7.363, 7.166, 20.204], [7.324, 3.097, 18.463], [3.918, 0.836, 23.851], [2.168, 8.577, 22.089], [0.259, 9.901, 19.772], [5.668, 6.053, 21.895], [2.156, 5.839, 19.775], [3.917, 2.212, 22.381], [9.167, 3.322, 22.092], [5.667, 4.796, 23.477], [7.414, 3.646, 23.906], [3.916, 7.463, 22.378], [3.754, 3.22, 18.558], [7.416, 8.894, 23.903], [2.118, 0.449, 19.742], [3.884, 9.929, 19.96], [0.418, 3.643, 23.906], [2.06, 1.925, 18.414], [5.668, 10.045, 23.48], [9.169, 8.574, 22.088], [0.414, 6.084, 23.856], [9.119, 0.675, 19.774], [2.144, 4.425, 18.241], [9.171, 6.046, 21.896], [0.491, 3.222, 18.687], [2.162, 6.051, 21.898], [3.918, 3.646, 23.906], [4.608, 7.575, 15.475], [0.494, 8.454, 18.318], [0.417, 7.457, 22.382], [9.21, 2.235, 18.461], [5.654, 5.694, 19.794], [0.436, 7.227, 20.203], [0.418, 8.893, 23.908], [7.417, 6.087, 23.848], [5.932, 1.937, 15.015], [2.167, 4.795, 23.48], [7.416, 2.209, 22.382], [7.6, 4.693, 19.738], [5.589, 4.219, 18.309], [0.418, 2.208, 22.38], [5.667, 3.329, 22.086], [7.817, 3.449, 16.47], [3.952, 7.142, 20.153], [0.36, 4.665, 20.081], [5.67, 0.803, 21.899], [9.167, 4.794, 23.48], [0.415, 0.834, 23.852], [6.135, 1.518, 18.059], [1.173, 2.405, 14.199], [8.876, 10.256, 17.803], [1.5, 8.037, 12.428], [6.336, 0.146, 16.285], [8.262, 5.938, 15.876], [7.356, 1.941, 20.261], [9.224, 8.148, 12.805], [3.83, 8.385, 18.342], [5.828, 6.876, 18.074], [4.036, 2.614, 16.692], [9.2, 0.021, 11.818], [7.181, 8.4, 16.414], [8.68, 7.952, 14.897], [3.888, 4.39, 12.517], [8.322, 5.547, 12.006], [9.159, 7.408, 18.319], [8.125, 2.42, 14.243], [2.093, 9.696, 18.078]]}, "structure_after_r2SCAN": {"cell_angstrom": [10.5, 10.5, 29.0], "elements": "O Si O O O O O O O O O O O Si Si Si O O Si Si O O O O Si Si O Si Si O Si O Si O O O O Si O Si Si O O O Si O O O O O Si O O O O O O O Si O Si O Si O O Si Si Si Si O O O O Hf O O O Hf O O O Hf O O Hf O O Hf Hf O O Hf O O O O Hf O O O O Hf Hf O Hf O Hf Hf O Hf O O O Hf O O Hf O O Hf O O O Hf Hf O Hf O O O O Hf Hf O O Hf O O O O O Hf O O Dy O Tl Dy O O O Dy O O O O Dy Dy Tl O Dy O", "tags": "100110001110111100110010000011100110110001111101011010011110000111001100121121222111221122211111122121222221211212221121221121112212211221112221111111111111111111", "positions_angstrom": [[7.087, 8.944, 11.396], [8.002, 7.991, 5.978], [7.133, 3.147, 7.349], [7.826, 6.555, 9.411], [2.574, 5.364, 10.805], [8.863, 3.274, 5.441], [6.727, 7.056, 5.591], [1.797, 2.548, 8.428], [0.216, 5.746, 11.954], [10.322, 3.533, 14.854], [5.458, 4.23, 14.783], [3.029, 1.208, 6.514], [0.157, 0.822, 15.451], [5.798, 9.784, 11.88], [1.117, 4.612, 11.334], [9.788, -0.452, 15.859], [7.755, 9.486, 5.316], [6.931, 1.698, 5.092], [4.969, 2.611, 14.832], [5.159, 7.467, 13.725], [6.109, 5.636, 7.724], [7.339, 0.576, 7.452], [0.269, 1.193, 10.137], [2.779, 5.827, 8.33], [5.842, 5.8, 6.137], [6.678, 1.872, 8.219], [9.803, 2.257, 7.897], [6.895, 0.259, 5.894], [4.431, 8.86, 9.376], [9.882, 4.343, 17.39], [9.275, 4.121, 15.891], [10.271, 7.116, 8.109], [10.006, 3.238, 6.578], [4.154, 6.658, 12.812], [5.239, 3.242, 11.188], [5.298, 10.439, 5.896], [1.906, 3.664, 12.386], [6.487, 2.269, 11.307], [10.113, 4.796, 7.024], [2.876, 5.554, 6.73], [8.895, 7.682, 8.768], [7.062, 1.953, 9.776], [7.613, 2.834, 12.298], [4.652, 9.662, 10.754], [8.708, 9.026, 11.445], [10.198, 2.169, 12.638], [8.03, 8.326, 7.563], [5.016, 5.855, 10.007], [1.516, 6.285, 6.145], [5.366, 9.108, 13.36], [10.569, 0.896, 11.726], [4.183, 9.732, 8.062], [6.13, 0.821, 12.023], [0.881, 2.665, 5.929], [4.234, 6.1, 6.006], [9.281, 8.679, 9.956], [3.807, 2.563, 13.698], [3.239, 7.822, 9.781], [3.421, 6.206, 9.735], [3.01, 3.944, 6.536], [10.464, 6.344, 6.685], [6.355, 4.455, 5.322], [4.367, 0.51, 7.099], [0.338, 3.824, 10.1], [1.363, 0.328, 12.488], [6.219, 6.497, 9.069], [2.219, 2.569, 6.848], [7.271, 3.165, 5.736], [0.367, 2.471, 9.176], [5.744, 8.027, 8.944], [9.401, 7.14, 5.679], [5.075, 1.674, 8.002], [5.903, 9.11, 17.641], [9.379, 9.534, 22.964], [6.645, 6.748, 13.777], [0.612, 1.416, 19.791], [5.879, 8.07, 21.57], [9.435, 5.445, 19.248], [2.379, 0.293, 21.384], [2.38, 2.818, 21.572], [7.63, 0.327, 23.339], [7.614, 7.959, 18.044], [2.18, 6.616, 17.654], [10.523, 8.557, 15.72], [7.628, 6.952, 21.86], [4.128, 5.578, 23.331], [4.085, 4.172, 19.558], [6.353, 5.868, 15.636], [2.38, 9.535, 22.965], [4.13, 8.386, 23.391], [9.377, 0.288, 21.381], [5.856, -0.026, 19.271], [7.684, 9.406, 19.479], [8.436, -0.337, 14.875], [4.254, 1.431, 19.628], [7.596, 6.674, 19.704], [7.492, 2.6, 17.971], [4.13, 0.328, 23.335], [2.38, 8.068, 21.573], [0.49, 9.418, 19.295], [5.88, 5.544, 21.378], [2.372, 5.352, 19.258], [4.129, 1.703, 21.864], [9.379, 2.813, 21.575], [5.879, 4.287, 22.96], [7.626, 3.138, 23.39], [4.128, 6.954, 21.862], [3.954, 2.727, 18.051], [7.628, 8.386, 23.387], [2.349, -0.041, 19.223], [4.098, 9.422, 19.42], [0.631, 3.135, 23.39], [2.253, 1.444, 17.896], [5.88, 9.536, 22.964], [9.381, 8.065, 21.572], [0.627, 5.576, 23.34], [9.336, 0.195, 19.279], [2.338, 3.941, 17.74], [9.383, 5.537, 21.379], [0.686, 2.75, 18.221], [2.374, 5.542, 21.381], [4.13, 3.137, 23.39], [4.808, 7.367, 15.346], [0.717, 7.98, 17.85], [0.629, 6.948, 21.865], [9.405, 1.77, 17.966], [5.856, 5.198, 19.29], [0.651, 6.738, 19.686], [0.63, 8.384, 23.392], [7.629, 5.579, 23.331], [6.2, 1.547, 14.668], [2.379, 4.286, 22.963], [7.628, 1.7, 21.865], [7.777, 4.198, 19.24], [5.783, 3.765, 17.753], [0.63, 1.7, 21.864], [5.879, 2.82, 21.57], [8.062, 3.019, 16.009], [4.164, 6.642, 19.615], [0.584, 4.177, 19.618], [5.882, 0.294, 21.383], [9.379, 4.285, 22.964], [0.627, 0.325, 23.336], [6.249, 1.059, 17.544], [1.498, 2.087, 13.943], [9.111, 9.754, 17.371], [1.641, 8.06, 12.392], [6.369, -0.422, 15.702], [8.425, 5.45, 15.401], [7.555, 1.452, 19.738], [9.266, 8.042, 12.553], [4.053, 7.884, 17.769], [6.074, 6.4, 17.607], [4.149, 2.215, 16.15], [9.176, 0.027, 11.814], [7.42, 7.904, 15.968], [8.959, 7.457, 14.55], [4.032, 4.382, 12.458], [8.332, 5.249, 11.778], [9.384, 6.947, 17.807], [8.494, 1.884, 14.014], [2.31, 9.218, 17.556]]}, "notes_on_the_results": {"known_limit": "Where our DFT code holds a lanthanide's 4f shell in the core, it uses pslibrary's PAW files with an added f projector. That projector was set by agreement with VASP, so a repeat in VASP isn't wholly independent. "}, "run_times": ["melt and quench of 2 cells with the learned potential PET-MAD, 64 runs (162 atoms): 2,609 to 7,715 s each on 4 vCPUs (AMD EPYC, Intel Xeon).", "r²SCAN relaxation in our DFT code, 124 runs (162 atoms): 99 to 851 s each on 16 vCPUs (AMD EPYC, Intel Xeon).", "HSE06 single point in our DFT code, 4 runs (162 atoms): 441 to 795 s each on 16 vCPUs (AMD EPYC, Intel Xeon)."]}